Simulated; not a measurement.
{"formula": "Y5Sn3Ge", "space_group": "P6_3/mcm", "property": "Mössbauer parameters", "of": {"nucleus": "119Sn"}, "method": {"name": "r²SCAN", "program": "dft", "known_error": "In our tests its isomer shifts missed 27 measured ones by 0.12 mm/s on average, and its splittings were typically a quarter off, and too large for tin(II)."}, "notes": ["The parameters are for atoms at rest. Velocities are for the γ ray of 23.87 keV. The splitting has the sign of eQVzz, for the excited level's tabulated quadrupole moment Q of −132 mb (Stone, IAEA, INDC(NDS)-0833, 2021).", "The isomer shift is against CaSnO₃ or SnO₂, from the density at the nucleus by a straight line that is fitted to the measured shifts of 27 sites. How well it ranks similar crystals hasn't been tested.", "Spin–orbit coupling is left out, which can move the gradients at and beside Sn. In our tests it moved some heavy elements' by next to nothing, and Bi's in Bi₂Se₃ by over half."], "values": {"sites": {"Sn": {"isomer_shift_mm_per_s": 1.83, "quadrupole_splitting_mm_per_s": -0.72, "Vzz_1e21_V_per_m2": 8.47, "asymmetry": 0.43, "Vzz_axis": "along c"}}}, "structure": {"cell": {"a": 9.201, "c": 6.567}, "sites": [["Y", "4d", "1/3", "2/3", 0], ["Y", "6g", 0.2525, 0, 0.25], ["Sn", "6g", 0.6055, 0, 0.25], ["Ge", "2b", 0, 0, 0]], "relaxed_in": "r²SCAN", "starting_structure": "a guess, made by putting other elements into another crystal's structure, and relaxing or resizing it with learned potentials"}, "ground_state": {"method": "r²SCAN", "program": "dft", "energy_above_hull_meV_per_atom": 13, "magnetic_order": "none"}, "notes_on_the_results": {"notes": ["By Löwdin's projections, Sn's valence shell holds 1.38 s and 3.24 p electrons, of which the p orbital along the axis of Vzz holds 1.02 electrons, and the two across it 1.11 each on average. These counts move charge from anions to cations, so they compare only between sites with like neighbours, and to about 0.03 electron. In our tests an imbalance of under 0.2 electron followed the gradient poorly. In a few test crystals an s electron was worth about +3.6 mm/s of shift, and a p electron −0.4."]}, "run_times": {"this_property": ["r²SCAN single point with electric field gradients, 2 runs (18 atoms): 15 s (288 k-points) and 18 s (490 k-points) on 16 vCPUs (AMD EPYC).", "r²SCAN single point (18 atoms, 288 k-points): 21 s on 16 vCPUs (AMD EPYC).", "Together these used 14 vCPU-minutes."]}}